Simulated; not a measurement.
{"formula": "EuCd2", "space_group": "Imma", "property": "magnetic moments under pressure", "method": {"name": "r²SCAN, from cells of slightly less and more volume with the shape and atoms relaxed, at 0 K", "program": "dft", "known_error": "In our tests of r²SCAN on three strongly magnetic metals, the net moment's fall with pressure was within 12% of the measured one in two of them, but three times too small in YFe₂, and in 29 crystals whose d ln m/d ln V was 1 or more, another meta-GGA found no magnetic order in half, and typically differed by a factor of two in the rest."}, "notes": ["The remaining notes are on the crystal's structure and ground state.", "r²SCAN puts Eu's filled 4f levels too high, which narrows the gap of a compound of divalent Eu or closes it, and its volume can be 5% too small.", "r²SCAN can choose the wrong magnetic order in a metal."], "caution": "The crystal's structure or ground state is in some doubt; see the notes after the results.", "structure": {"cell": {"a": 5, "b": 7.787, "c": 8.435}, "sites": [["Eu", "4e", 0, 0.25, 0.0405], ["Cd", "8h", 0, 0.0492, 0.6656]], "relaxed_in": "r²SCAN", "starting_structure": "a calculated one from the Materials Project"}, "values": {"log_moment_slope_with_log_volume": 0.03, "hydrostatic_bulk_modulus_GPa": 39.0}, "ground_state": {"method": "r²SCAN", "program": "dft", "energy_above_hull_meV_per_atom": 0, "magnetic_order": "antiferromagnetic", "kind_of_order_is_decided_in_this_method": false}, "notes_on_the_results": {"notes": ["With 2% less and more volume (steps of 0.02 in ln V), and the shape and atoms relaxed, in the same magnetic order, the pressure changes by +0.82 and −0.74 GPa, which is a bulk modulus of 39.0 GPa. Each 1% of volume changes a by 0.25%, b by 0.52% and c by 0.24%.", "The integral of the spin density's size, which is 2.44 μB per atom, changes by −0.06% when squeezed and by +0.06% when stretched, so d ln m/d ln V is 0.03.", "The remaining notes are on the crystal's structure and ground state.", "The magnetic order is undecided, since the lowest states are too close to rank with confidence."]}, "run_times": {"this_property": ["r²SCAN relaxation in a fixed cell, 8 runs (6 atoms, 576 k-points, spin-polarised): from 34 s (2 steps) to 86 s (3 steps) on 16 vCPUs (AMD EPYC), summing to 7.4 min."]}}